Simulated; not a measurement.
{"formula": "Ta2MoSe4S2", "space_group": "P3m1", "property": "magnetic ground state among collinear orders", "method": {"name": "r²SCAN+rVV10", "program": "dft", "known_error": "On metals with no moment on V to Ni or in an f shell in our tests, it told rightly whether a magnet has a net moment or is an antiferromagnet in 4 of 7, gave moments to 7 of 18 that have no magnetic order, and made weak magnets' moments several times too large. Its competing phases and elements may have used any of our builds. Put on one zero, their energies agreed within 0.13 meV per atom in nine of ten, but about one magnetic run in fifty ended in another state."}, "notes": ["The moments are spins alone, and a site's is that within a sphere whose radius is about 0.4 of its atom's shortest bond.", "A label such as Ta1 counts that element's sites, in the structure's order.", "The values with spin–orbit coupling rest on a further run, with no atom moved and the spins started along c. All the others leave it out.", "The magnetic orders were compared without spin–orbit coupling, which is strong on Ta, and can change which is lowest.", "r²SCAN+rVV10 can give a metal moments that are too large, or that the real one lacks, and can choose the wrong order."], "caution": "Some of these results are doubtful; see the notes after them.", "values": {"magnetic_order": "ferromagnetic", "kind_of_order_is_decided_in_this_method": false, "net_moment_μB_per_formula_unit": 1.58, "magnetisation_T": 0.095, "site_moments_μB": {"Ta1": 0.38, "Ta2": 0.38}, "spin_polarisation_at_fermi_level_percent": -23, "with_spin_orbit": {"sizes_of_spin_moments_μB": {"Ta": 0.32}, "net_spin_moment_μB_per_formula_unit": 1.33}, "without_it_on_the_same_k_points": {"sizes_of_spin_moments_μB": {"Ta": 0.36}, "net_spin_moment_μB_per_formula_unit": 1.52}, "list_of_orders": [{"order": "spins opposed in all of the Ta1–Ta2 pairs at 6.86 Å and none at 13.34 Å", "energy_meV_per_magnetic_atom": -0.4}, {"order": "spins opposed in none of the Ta1–Ta2 pairs at 6.86 Å and all at 13.34 Å", "energy_meV_per_magnetic_atom": 0.0}, {"order": "parallel spins", "energy_meV_per_magnetic_atom": 0}, {"order": "spins opposed in all of the Ta1–Ta2 pairs at 6.86 Å and all at 13.34 Å", "energy_meV_per_magnetic_atom": 1.8}]}, "structure": {"cell": {"a": 3.359, "c": 19.779}, "sites": [["Ta", "1a", 0, 0, 0], ["Ta", "1b", "1/3", "2/3", 0.3323], ["Mo", "1a", 0, 0, 0.6518], ["Se", "1a", 0, 0, 0.2466], ["Se", "1a", 0, 0, 0.4182], ["Se", "1b", "1/3", "2/3", 0.0858], ["Se", "1b", "1/3", "2/3", 0.9141], ["S", "1b", "1/3", "2/3", 0.5759], ["S", "1b", "1/3", "2/3", 0.7277]], "relaxed_in": "r²SCAN+rVV10", "starting_structure": "a calculated one from the Alexandria database"}, "ground_state": {"method": "r²SCAN+rVV10", "program": "dft", "energy_above_hull_meV_per_atom": 74}, "notes_on_the_results": {"notes": ["By their coarse meshes of k-points, the list's energies can be several meV off.", "The polarisation is averaged over about 0.1 eV, and is negative since it favours the minority spin.", "The magnetic order is undecided, since the lowest states are too close to rank with confidence. One of them has opposed spins and no net moment, and the values are for another.", "This is the lowest state found from 17 collinear starts. The list's distances and energies, per Ta, are from rougher runs with fewer k-points, on the structure relaxed from parallel spins. With the two compared states relaxed and with the full k-points, the best other state (spins opposed in none of the pairs at 6.86 Å and all at 13.34 Å) lies within 0.1 meV per Ta of it. The list leaves out further states, from +5.5 up."]}}